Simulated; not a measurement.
{"formula": "Ba2SrAs2", "space_group": "P-3m1", "property": "refractive index and optical absorption", "method": {"name": "r²SCAN+rVV10 by independent particles, moved to HSE06's gap, without excitons, local fields, phonons or spin–orbit coupling", "program": "dft", "known_error": "In our tests on 54 crystals with direct gaps over 1.2 eV, it missed the refractive index measured below the gap by 3% on average, while Abbe numbers were about a quarter too high, and absorption near the edge was often only half the measured."}, "caution": "The crystal's structure or ground state is in some doubt; see the notes after the results.", "structure": {"cell": {"a": 5.439, "c": 7.017}, "sites": [["Ba", "2d", "1/3", "2/3", 0.3041], ["Sr", "1a", 0, 0, 0], ["As", "2d", "1/3", "2/3", 0.7946]], "relaxed_in": "r²SCAN+rVV10", "starting_structure": "a guess, made by putting other elements into another crystal's structure, and relaxing or resizing it with learned potentials"}, "values": {"refractive_index_at_long_wavelengths": 2.86, "electronic_permittivity": 8.19, "refractive_index_at_589_nm": 3.2, "refractive_index_at_589_nm_by_polarisation": {"across c": 3.29, "along c": 3.02}, "birefringence_at_long_wavelengths": 0.129, "birefringence_at_589_nm": 0.269, "abbe_number": null, "onset_of_direct_absorption_at_1_per_μm_eV": 1.32, "onset_above_band_gap_eV": 0.42, "onset_of_direct_absorption_at_10_per_μm_eV": 1.84, "direct_absorption_at_589_nm_per_μm": 15, "efficiency_of_an_ideal_solar_cell_0.5_μm_thick_by_direct_absorption_percent": 19.9}, "ground_state": {"method": "r²SCAN+rVV10", "program": "dft", "energy_above_hull_meV_per_atom": 62, "magnetic_order": "none"}, "notes_on_the_results": {"notes": ["Every transition is moved up by 0.30 eV, which makes the least direct gap 1.21 eV, as in HSE06. The band gap in HSE06 is 0.90 eV, and without phonons nothing is absorbed between the two.", "The transition across r²SCAN+rVV10's least direct gap, at K, is weak: its Kane energy 2|p|²/m is 0.31 eV, as a mean over polarisations (0.00 across c and 0.94 along c). The first transition at that point whose mean Kane energy is 1 eV or more lies 1.09 eV higher.", "Some polarisation reaches 1 per μm at 1.22 eV, and at 1.54 eV all of them do, a spread of 0.32 eV. By axis, it is first reached at 1.54 eV across c and 1.22 eV along c.", "Up to 8 eV, the mean ε₂, smoothed by 0.1 eV, has peaks of 9.4 at 3.6 eV and 8.9 at 5.4 eV.", "Light of 589 nm lies above the direct gap, so the index there is the real part of a complex one, which we haven't tested and which can change fast with the wavelength. The mean index doesn't rise from 656 nm to 486, where it is 3.41 and 3.30, so it has no Abbe number.", "Sunlight (AM1.5G) offers 52.1 mA/cm² above the band gap of 0.90 eV, of which a film 500 nm thick on a mirror, with no reflection at its front, absorbs 35.7 by direct transitions. With only the radiative loss of a perfect absorber with that gap, a film's efficiency would be 19.9%. With so indirect a gap a real film also absorbs with a phonon's help, as silicon does, and could be far more efficient.", "The onsets share the error of HSE06's gap. In our tests on 27 semiconductors to which it gave under 1 eV, HSE06 missed the measured gap by 0.2 eV on average.", "The remaining notes are on the crystal's structure and ground state.", "At its size, the gap in r²SCAN+rVV10 is typically 20 to 40% too narrow, by our tests, and can be under half the real one."]}, "run_times": {"this_property": ["HSE06 single point with band energies (5 atoms, 100 k-points, bands at 2 k-points): 10 s on 16 vCPUs (AMD EPYC).", "r²SCAN+rVV10 single point with independent-particle optics (5 atoms, 240 k-points, 77 bands, k·p interpolation between the k-points): 20 s on 4 vCPUs (AMD EPYC).", "r²SCAN+rVV10 single point with independent-particle optics (5 atoms, 240 k-points, 1 k-point for the optics, 25 empty bands): 10 s on 4 vCPUs (AMD EPYC).", "Together these used 4.7 vCPU-minutes."]}}